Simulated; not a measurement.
{"formula": "Zr2MnAl3", "space_group": "R-3m", "property": "orbital make-up of the electronic states", "method": {"name": "r²SCAN, with Löwdin's projections of the states", "program": "our DFT code", "known_error": "In our tests on 61 crystals, our DFT code and VASP agreed within 0.05 eV on a centre and 1 point on a share nine times in ten, but another choice of orbitals often changes a share by 10 to 60% of itself, and typically moves a centre by 0.1 eV, or by 0.3 for an early metal's d and 0.7 for a metal's p."}, "notes": ["Our DFT code projects the states on free atoms' orbitals, made orthogonal by Löwdin's method, and our own script averages over energy, so counts and shares are approximate.", "A shell's centre is the mean energy of the middle 80% of its filled states, over all its element's atoms, and its marks are the means around their 10% and 90% points. Its count includes its share of the bonds, so a formally empty shell has one too.", "Energies are from the Fermi level, and states are counted down to −12 eV, or −17 for Zr 4d and Al 3p. A shell may have gaps between its marks, so its centre is a mean and needn't be a level. Weight in a distant band can pull a mark far out, and the centre too.", "Densities of states are of both spins, and are converged to about 5%, except beside narrow peaks and in dips. Those at the Fermi level are averaged over about 0.1 eV, so beside a steep edge they take in its tail.", "The rest of the states lies in shells that aren't named, such as most elements' outer s, or in no orbital, as between the atoms. Most metals' empty p shells aren't projected on, so their neighbours' counts and shares take in part of that weight.", "The remaining notes are on the crystal's structure and ground state.", "r²SCAN can give a metal moments that are too large, or that the real one lacks, and can choose the wrong order."], "caution": "The crystal's structure or ground state is in some doubt; see the notes after the results.", "values": {"filled_shells": {"Zr 4d": {"electrons_per_atom": 3.1, "centre_eV": -1.58, "lower_mark_eV": -4.4, "upper_mark_eV": -0.2}, "Mn 3d": {"electrons_per_atom": 5.6, "centre_eV": -2.73, "lower_mark_eV": -4.0, "upper_mark_eV": -0.8}, "Al 3p": {"electrons_per_atom": 2.4, "centre_eV": -3.13, "lower_mark_eV": -6.8, "upper_mark_eV": -0.9}}, "states_at_the_fermi_level_per_eV_per_atom": 0.72, "mean_states_per_eV_per_atom_in_ranges_from_the_fermi_level": {"−1.5 to 0 eV": 0.75, "−0.3 to 0 eV": 0.79, "0 to 0.3 eV": 0.62, "0 to 1.5 eV": 0.59}, "shares_at_the_fermi_level_percent": {"Zr 4d": 59, "Mn 3d": 18, "Al 3p": 13, "the rest": 10}, "states_at_the_fermi_level_per_eV_per_atom_of_its_element": {"Zr 4d": 1.28, "Mn 3d": 0.77, "Al 3p": 0.19}}, "structure": {"cell": {"a": 5.316, "c": 12.876}, "sites": [["Zr", "6c", 0, 0, 0.3732], ["Mn", "3a", 0, 0, 0], ["Al", "9d", 0.5, 0, 0.5]], "relaxed_in": "r²SCAN", "starting_structure": "a calculated one from the Alexandria database"}, "ground_state": {"method": "r²SCAN", "program": "our DFT code", "energy_above_hull_meV_per_atom": 9, "magnetic_order": "antiferromagnetic", "kind_of_order_is_decided_in_this_method": false}, "notes_on_the_results": {"notes": ["Within 1.5 eV of the Fermi level the density of states, per eV and atom and averaged over about 0.1 eV, is highest (0.81) at −1.20 eV. Within 1.5 eV of the Fermi level it is lowest (0.49) at +0.75 eV.", "The remaining notes are on the crystal's structure and ground state.", "The crystal lies 9 meV per atom above another structure of this formula, one from OQMD in space group P6_3/mmc.", "The magnetic order is undecided, since the lowest states are too close to rank with confidence.", "In its magnetic order, a distortion strains the crystal by up to 0.2% and shifts atoms by up to 0.02 Å, which is averaged out in the structure that is given."]}, "run_times": {"this_property": ["Our DFT code, r²SCAN single point with density of states (24 atoms, 192 k-points, 784-point k-mesh for the density of states, spin-polarised): 1.9 min on 16 vCPUs (AMD EPYC)."]}}